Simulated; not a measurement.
{"series": "Ions by the loss of PMe3 from M(CO)4(PMe3), in the gas", "what_changes": "the central atom, M", "about": "These values are gathered from the members' own records, and the series may have further members that aren't given here. A pair of members is compared in the methods that have both. The methods disagree on it if two put it in opposite orders, each by more than any stated margin, and it's otherwise too close to tell if one is within that margin. Signs are counted likewise. A percentage is null where the mean size is within the margin. Agreement between methods doesn't show that they're right.", "quantities": [{"quantity": "the threshold at 0 K of dissociative ionisation, in eV", "methods_and_checks": ["A threshold is the least energy that an electron has to bring for the parts at rest, with no barrier or resonance calculated, and a negative one means that the step gives out energy. Single points in PySCF, in a triple-zeta basis with diffuse functions (quadruple zeta for CCSD(T)), on ωB97X-D3(BJ) structures, with a shared spin–orbit shift and, unless the value is vertical, zero-point energy. A member may never have been made. Each ion has the lowest form that any start reached. Other isomers weren't searched for, and may lie lower. The check that follows covers only the members that are marked as within it. On 16 measured thresholds of dissociative ionisation (of halomethanes, three hydrides and three carbonyls), ωB97M-V is off by a mean of 0.25 eV (2.1%), which passes the limit of 3% that was set beforehand, as do its trends."], "members": [{"member": "e⁻ + Cr(CO)4(PMe3) → Cr(CO)4⁺ + PMe3 + 2 e⁻", "note": "The methods disagree on the spin of Cr(CO)4⁺: the quartet is lower in PBE0-D3(BJ) and r²SCAN-D4, by up to 0.15 eV. The relaxed Cr(CO)4⁺ is taken as the sextet in every method. ωB97M-V lies 0.86 eV outside the other functionals' range for this value, so the main value is unsure. In smaller compounds of transition metals where it did so, CCSD(T) usually lay towards the others.", "ωB97M-V": 8.07, "PBE0-D3(BJ)": 8.93, "r²SCAN-D4": 9.73, "B2GP-PLYP-D3(BJ)": 10.21}, {"member": "e⁻ + W(CO)4(PMe3) → W(CO)4⁺ + PMe3 + 2 e⁻", "note": "ωB97M-V lies 0.53 eV outside the other functionals' range for this value, so the main value is unsure. In smaller compounds of transition metals where it did so, CCSD(T) usually lay towards the others.", "ωB97M-V": 9.99, "PBE0-D3(BJ)": 10.52, "r²SCAN-D4": 10.6, "B2GP-PLYP-D3(BJ)": 10.76}, {"member": "e⁻ + Fe(CO)4(PMe3) → Fe(CO)4⁺ + PMe3 + 2 e⁻", "note": "The methods disagree on the spin of Fe(CO)4⁺: the quartet is lower in ωB97M-V, by up to 0.05 eV. The relaxed Fe(CO)4⁺ is taken as the doublet in every method. ωB97M-V lies 0.57 eV outside the other functionals' range for this value, so the main value is unsure. In smaller compounds of transition metals where it did so, CCSD(T) usually lay towards the others. Its own record has more doubts.", "ωB97M-V": 8.82, "PBE0-D3(BJ)": 9.38, "r²SCAN-D4": 10.1, "B2GP-PLYP-D3(BJ)": 11.7}, {"member": "e⁻ + Ru(CO)4(PMe3) → Ru(CO)4⁺ + PMe3 + 2 e⁻", "note": "ωB97M-V lies 0.47 eV outside the other functionals' range for this value, so the main value is unsure. In smaller compounds of transition metals where it did so, CCSD(T) usually lay towards the others.", "ωB97M-V": 9.02, "PBE0-D3(BJ)": 9.5, "r²SCAN-D4": 9.73, "B2GP-PLYP-D3(BJ)": 9.99}], "agreement": {"margin": 0.05, "all methods": {"on_each_member's_sign": {"agree": 4, "disagree": 0}, "on_each_pair's_order": {"agree": 3, "disagree": 3}}, "PBE0-D3(BJ) against ωB97M-V": {"on_each_member's_sign": {"agree": 4, "disagree": 0}, "on_each_pair's_order": {"agree": 6, "disagree": 0}, "mean_difference": 0.607, "mean_absolute_difference_as_percent_of_the_mean_size": 6.8, "mean_absolute_difference_in_changes_between_members_as_percent_of_their_mean_size": 19.6}, "r²SCAN-D4 against ωB97M-V": {"on_each_member's_sign": {"agree": 4, "disagree": 0}, "on_each_pair's_order": {"agree": 4, "disagree": 1, "too_close_to_tell": 1}, "mean_difference": 1.06, "mean_absolute_difference_as_percent_of_the_mean_size": 11.9, "mean_absolute_difference_in_changes_between_members_as_percent_of_their_mean_size": 62.4}, "B2GP-PLYP-D3(BJ) against ωB97M-V": {"on_each_member's_sign": {"agree": 4, "disagree": 0}, "on_each_pair's_order": {"agree": 3, "disagree": 3}, "mean_difference": 1.69, "mean_absolute_difference_as_percent_of_the_mean_size": 18.8, "mean_absolute_difference_in_changes_between_members_as_percent_of_their_mean_size": 125.8}}}, {"quantity": "the threshold at 0 K of dissociative attachment, with the electron on what remains, in eV", "methods_and_checks": ["A threshold is the least energy that an electron has to bring for the parts at rest, with no barrier or resonance calculated, and a negative one means that the step gives out energy. Single points in PySCF, in a triple-zeta basis with diffuse functions (quadruple zeta for CCSD(T)), on ωB97X-D3(BJ) structures, with a shared spin–orbit shift and, unless the value is vertical, zero-point energy. A member may never have been made. Each ion has the lowest form that any start reached. Other isomers weren't searched for, and may lie lower. Thresholds of attachment aren't checked against measurements."], "members": [{"member": "e⁻ + Cr(CO)4(PMe3) → Cr(CO)4⁻ + PMe3", "note": "In the reference determinant of B2GP-PLYP-D3(BJ), Cr(CO)4⁻ is a mixture of spins (⟨S²⟩ is 0.96, against 0.75 for a pure doublet), which makes B2GP-PLYP-D3(BJ) less sure.", "ωB97M-V": 0.3, "PBE0-D3(BJ)": 0.22, "r²SCAN-D4": 0.02, "B2GP-PLYP-D3(BJ)": 0.58}, {"member": "e⁻ + W(CO)4(PMe3) → W(CO)4⁻ + PMe3", "ωB97M-V": 0.3, "PBE0-D3(BJ)": 0.26, "r²SCAN-D4": 0.08, "B2GP-PLYP-D3(BJ)": 0.47}, {"member": "e⁻ + Fe(CO)4(PMe3) → Fe(CO)4⁻ + PMe3", "note": "The double hybrid lies 2.14 eV outside the other functionals' range for this value. Either side may be wrong, as where one determinant describes a species badly. In the reference determinant of B2GP-PLYP-D3(BJ), Fe(CO)4⁻ is a mixture of spins (⟨S²⟩ is 1.73, against 0.75 for a pure doublet), which makes B2GP-PLYP-D3(BJ) less sure.", "ωB97M-V": -0.07, "PBE0-D3(BJ)": -0.1, "r²SCAN-D4": -0.23, "B2GP-PLYP-D3(BJ)": 2.07}, {"member": "e⁻ + Ru(CO)4(PMe3) → Ru(CO)4⁻ + PMe3", "ωB97M-V": 0.18, "PBE0-D3(BJ)": 0.09, "r²SCAN-D4": -0.11, "B2GP-PLYP-D3(BJ)": 0.24}], "agreement": {"margin": 0.05, "all methods": {"on_each_member's_sign": {"agree": 1, "disagree": 2, "too_close_to_tell": 1}, "on_each_pair's_order": {"agree": 2, "disagree": 4}}, "PBE0-D3(BJ) against ωB97M-V": {"on_each_member's_sign": {"agree": 4, "disagree": 0}, "on_each_pair's_order": {"agree": 5, "disagree": 0, "too_close_to_tell": 1}, "mean_difference": -0.06, "mean_absolute_difference_as_percent_of_the_mean_size": 28.2, "mean_absolute_difference_in_changes_between_members_as_percent_of_their_mean_size": 17.9}, "r²SCAN-D4 against ωB97M-V": {"on_each_member's_sign": {"agree": 2, "disagree": 1, "too_close_to_tell": 1}, "on_each_pair's_order": {"agree": 5, "disagree": 0, "too_close_to_tell": 1}, "mean_difference": -0.237, "mean_absolute_difference_as_percent_of_the_mean_size": 111.8, "mean_absolute_difference_in_changes_between_members_as_percent_of_their_mean_size": 36.6}, "B2GP-PLYP-D3(BJ) against ωB97M-V": {"on_each_member's_sign": {"agree": 3, "disagree": 1}, "on_each_pair's_order": {"agree": 2, "disagree": 3, "too_close_to_tell": 1}, "mean_difference": 0.662, "mean_absolute_difference_as_percent_of_the_mean_size": 311.8, "mean_absolute_difference_in_changes_between_members_as_percent_of_their_mean_size": 516.3}}}]}